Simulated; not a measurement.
{"formula": "C9H14N2O6", "space_group": "P2_1", "property": "electric field gradients and quadrupole couplings", "method": {"name": "r²SCAN+rVV10", "program": "dft", "known_error": "In our tests on 74 crystals, 83 quadrupole couplings of various elements lay typically 10% from the measured ones, and within 25% four times in five, though small ones can be far off."}, "notes": ["The gradients are for atoms at rest. Vzz is the tensor's principal value of largest size. A coupling is the size of eQVzz/h, for the isotope's tabulated quadrupole moment Q (Stone, IAEA, INDC(NDS)-0833, 2021). A site's number counts its element's sites in the structure's order.", "Our tests had no ²H, and no ¹⁴N in a molecule. Where water or a CH₃, NH₃ or NH₄ group turns, a measured coupling is an average, and can be far smaller.", "The remaining notes are on the crystal's structure and ground state.", "In a crystal of molecules, the gap in r²SCAN+rVV10 was typically 35 to 45% narrower than by G₀W₀ in our tests."], "caution": "Some of these results are doubtful; see the notes after them.", "values": {"sites": {"C1": {"Vzz_1e21_V_per_m2": 4.01, "asymmetry": 0.38}, "C2": {"Vzz_1e21_V_per_m2": -2.32, "asymmetry": 0.73}, "C3": {"Vzz_1e21_V_per_m2": -2.76, "asymmetry": 0.28}, "C4": {"Vzz_1e21_V_per_m2": 3.21, "asymmetry": 0.26}, "C5": {"Vzz_1e21_V_per_m2": -1.8, "asymmetry": 0.09}, "C6": {"Vzz_1e21_V_per_m2": 4.05, "asymmetry": 0.12}, "C7": {"Vzz_1e21_V_per_m2": 2.87, "asymmetry": 0.44}, "C8": {"Vzz_1e21_V_per_m2": 1.65, "asymmetry": 0.37}, "C9": {"Vzz_1e21_V_per_m2": 3.9, "asymmetry": 0.74}, "H1": {"Vzz_1e21_V_per_m2": 3.01, "asymmetry": 0.1, "isotope": "2H", "quadrupole_coupling_size_MHz": 0.208, "highest_NQR_line_MHz": 0.161}, "H2": {"Vzz_1e21_V_per_m2": 2.79, "asymmetry": 0.1, "isotope": "2H", "quadrupole_coupling_size_MHz": 0.193, "highest_NQR_line_MHz": 0.149}, "H3": {"Vzz_1e21_V_per_m2": 2.97, "asymmetry": 0.15, "isotope": "2H", "quadrupole_coupling_size_MHz": 0.206, "highest_NQR_line_MHz": 0.162}, "H4": {"Vzz_1e21_V_per_m2": 3.45, "asymmetry": 0.19, "isotope": "2H", "quadrupole_coupling_size_MHz": 0.239, "highest_NQR_line_MHz": 0.19}, "H5": {"Vzz_1e21_V_per_m2": 2.65, "asymmetry": 0.11, "isotope": "2H", "quadrupole_coupling_size_MHz": 0.183, "highest_NQR_line_MHz": 0.142}, "H6": {"Vzz_1e21_V_per_m2": 3.37, "asymmetry": 0.17, "isotope": "2H", "quadrupole_coupling_size_MHz": 0.233, "highest_NQR_line_MHz": 0.185}, "H7": {"Vzz_1e21_V_per_m2": 2.62, "asymmetry": 0.06, "isotope": "2H", "quadrupole_coupling_size_MHz": 0.181, "highest_NQR_line_MHz": 0.139}, "H8": {"Vzz_1e21_V_per_m2": 2.62, "asymmetry": 0.07, "isotope": "2H", "quadrupole_coupling_size_MHz": 0.181, "highest_NQR_line_MHz": 0.139}, "H9": {"Vzz_1e21_V_per_m2": 1.53, "asymmetry": 0.17, "isotope": "2H", "quadrupole_coupling_size_MHz": 0.106, "highest_NQR_line_MHz": 0.084}, "H10": {"Vzz_1e21_V_per_m2": 2.79, "asymmetry": 0.06, "isotope": "2H", "quadrupole_coupling_size_MHz": 0.193, "highest_NQR_line_MHz": 0.147}, "H11": {"Vzz_1e21_V_per_m2": 2.74, "asymmetry": 0.09, "isotope": "2H", "quadrupole_coupling_size_MHz": 0.189, "highest_NQR_line_MHz": 0.146}, "H12": {"Vzz_1e21_V_per_m2": 2.71, "asymmetry": 0.05, "isotope": "2H", "quadrupole_coupling_size_MHz": 0.188, "highest_NQR_line_MHz": 0.143}, "H13": {"Vzz_1e21_V_per_m2": 2.6, "asymmetry": 0.03, "isotope": "2H", "quadrupole_coupling_size_MHz": 0.18, "highest_NQR_line_MHz": 0.136}, "H14": {"Vzz_1e21_V_per_m2": 2.65, "asymmetry": 0.05, "isotope": "2H", "quadrupole_coupling_size_MHz": 0.183, "highest_NQR_line_MHz": 0.14}, "O1": {"Vzz_1e21_V_per_m2": -13.3, "asymmetry": 0.57, "isotope": "17O", "quadrupole_coupling_size_MHz": 8.25, "highest_NQR_line_MHz": 2.34}, "O2": {"Vzz_1e21_V_per_m2": -11.6, "asymmetry": 0.59, "isotope": "17O", "quadrupole_coupling_size_MHz": 7.16, "highest_NQR_line_MHz": 2.03}, "O3": {"Vzz_1e21_V_per_m2": -16.3, "asymmetry": 0.9, "isotope": "17O", "quadrupole_coupling_size_MHz": 10.1, "highest_NQR_line_MHz": 2.71}, "O4": {"Vzz_1e21_V_per_m2": -16.5, "asymmetry": 0.99, "isotope": "17O", "quadrupole_coupling_size_MHz": 10.2, "highest_NQR_line_MHz": 2.7}, "O5": {"Vzz_1e21_V_per_m2": -14.8, "asymmetry": 0.06, "isotope": "17O", "quadrupole_coupling_size_MHz": 9.17, "highest_NQR_line_MHz": 2.75}, "O6": {"Vzz_1e21_V_per_m2": 11.8, "asymmetry": 0.07, "isotope": "17O", "quadrupole_coupling_size_MHz": 7.33, "highest_NQR_line_MHz": 2.2}, "N1": {"Vzz_1e21_V_per_m2": -3.5, "asymmetry": 0.79, "Vzz_axis": "at 89° to the line to its nearest atom, an H", "isotope": "14N", "quadrupole_coupling_size_MHz": 1.73, "highest_NQR_line_MHz": 1.64}, "N2": {"Vzz_1e21_V_per_m2": -4.67, "asymmetry": 0.02, "Vzz_axis": "at 89° to its shortest bond (to C)", "isotope": "14N", "quadrupole_coupling_size_MHz": 2.31, "highest_NQR_line_MHz": 1.75}}}, "structure": {"cell": {"a": 7.57, "b": 6.807, "c": 10.41, "beta": 103.92}, "sites": [["C", "2a", 0.013, 0, 0.0386], ["C", "2a", 0.0112, 0.9502, 0.5845], ["C", "2a", 0.0227, 0.4807, 0.5482], ["C", "2a", 0.218, 0.0397, 0.0833], ["C", "2a", 0.2766, 0.9587, 0.5295], ["C", "2a", 0.2947, 0.8912, 0.7654], ["C", "2a", 0.3183, 0.8427, 0.115], ["C", "2a", 0.4743, 0.9543, 0.5409], ["C", "2a", 0.4781, 0.3813, 0.8465], ["H", "2a", 0.0779, 0.4344, 0.3497], ["H", "2a", 0.1482, 0.4891, 0.6233], ["H", "2a", 0.1636, 1.0088, 0.3281], ["H", "2a", 0.177, 0.6462, 0.1784], ["H", "2a", 0.1961, 0.8917, 0.8259], ["H", "2a", 0.2032, 0.2832, 0.1701], ["H", "2a", 0.2613, 0.1097, 0.0013], ["H", "2a", 0.2891, 0.7539, 0.0248], ["H", "2a", 0.2747, 0.4639, 0.9172], ["H", "2a", 0.3996, 0.0008, 0.8004], ["H", "2a", 0.3584, 0.7471, 0.7688], ["H", "2a", 0.4664, 0.3242, 0.4035], ["H", "2a", 0.4615, 0.5824, 0.4031], ["H", "2a", 0.5023, 0.95, 0.443], ["O", "2a", 0.048, 0.4612, 0.0829], ["O", "2a", 0.0773, 0.5056, 0.875], ["O", "2a", 0.2643, 0.1579, 0.1984], ["O", "2a", 0.267, 0.7448, 0.2194], ["O", "2a", 0.3863, 0.3591, 0.7341], ["O", "2a", 0.415, 0.4409, 0.9471], ["N", "2a", 0.1433, 0.986, 0.4208], ["N", "2a", 0.1973, 0.9361, 0.6306]], "relaxed_in": "r²SCAN+rVV10", "starting_structure": "a measured one from the Crystallography Open Database"}, "ground_state": {"method": "r²SCAN+rVV10", "program": "dft", "energy_above_hull_meV_per_atom": 175, "magnetic_order": "none"}, "notes_on_the_results": {"notes": ["By Löwdin's projections, N1's p orbital along the axis of Vzz holds 1.45 electrons, and the two across it 1.25 each on average; N2's p orbital along the axis of Vzz holds 1.44 electrons, and the two across it 1.19 each on average. These counts move charge from anions to cations, so they compare only between sites with like neighbours, and to about 0.03 electron. In our tests such counts followed large changes of a gradient, but not always those of about 10%.", "Where the asymmetry is near 1, Vzz's sign and axis say little."]}, "run_times": {"this_property": ["r²SCAN+rVV10 single point with electric field gradients (62 atoms, 72 k-points): 38 s on 16 vCPUs (Intel Xeon).", "r²SCAN+rVV10 single point (62 atoms, 72 k-points): 44 s on 16 vCPUs (AMD EPYC).", "Together these used 22 vCPU-minutes."]}}